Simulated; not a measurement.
{"formula": "Gd6Zn23", "space_group": "Fm-3m", "property": "magnetic ground state among collinear orders", "method": {"name": "r²SCAN", "program": "dft", "known_error": "On compounds whose moments are Gd's in our tests, it told rightly whether a magnet has a net moment or is an antiferromagnet in 74 of 88, and gave a net moment to 14 of the 68 antiferromagnets. Its competing phases and elements may have used any of our builds. Put on one zero, their energies agreed within 0.13 meV per atom in nine of ten, but about one magnetic run in fifty ended in another state."}, "notes": ["The moments are spins alone, and a site's is that within a sphere whose radius is about 0.4 of its atom's shortest bond.", "r²SCAN can choose the wrong magnetic order in a metal."], "caution": "Some of these results are doubtful; see the notes after them.", "structure": {"cell": {"a": 12.625}, "sites": [["Gd", "24e", 0.2912, 0, 0], ["Zn", "4a", 0, 0, 0], ["Zn", "24d", 0, 0.25, 0.25], ["Zn", "32f", 0.1239, 0.1239, 0.1239], ["Zn", "32f", 0.3269, 0.3269, 0.3269]], "relaxed_in": "r²SCAN", "starting_structure": "a calculated one from the Materials Project"}, "values": {"magnetic_order": "antiferromagnetic", "kind_of_order_is_decided_in_this_method": true, "net_moment_μB_per_formula_unit": 0.0, "site_moments_μB": {"Gd": [7.19, -7.19]}, "list_of_orders": [{"order": "the ground state's order (spins opposed in half of the Gd–Gd pairs at 3.72 Å, half at 5.21 Å and all at 5.26 Å)", "energy_meV_per_magnetic_atom": -27}, {"order": "spins opposed in half of the Gd–Gd pairs at 3.72 Å, 2/3 at 5.21 Å and all at 5.26 Å", "energy_meV_per_magnetic_atom": -27}, {"order": "spins opposed in half of the Gd–Gd pairs at 3.72 Å, none at 5.21 Å and all at 5.26 Å", "energy_meV_per_magnetic_atom": -22}, {"order": "spins opposed in half of the Gd–Gd pairs at 3.72 Å, half at 5.21 Å and 2/3 at 5.26 Å", "energy_meV_per_magnetic_atom": -19.7}, {"order": "parallel spins", "energy_meV_per_magnetic_atom": 0}]}, "ground_state": {"method": "r²SCAN", "program": "dft", "energy_above_hull_meV_per_atom": 20}, "notes_on_the_results": {"notes": ["By their coarse meshes of k-points, the list's energies can be several meV off.", "Spins are opposed in half of the Gd–Gd pairs at 3.73 Å and in half at 5.20 Å. The spins form alternating (111) layers, 3.0 to 4.2 Å apart.", "This is the lowest state found from 12 collinear starts. The list's distances and energies, per Gd, are from rougher runs with fewer k-points, on the structure relaxed from parallel spins. With the two compared states relaxed and with the full k-points, this state lies 30 meV per Gd below parallel spins. The list leaves out further states, from −13.4 up.", "In its magnetic order, a distortion strains the crystal by up to 0.2% and shifts atoms by up to 0.02 Å, which is averaged out in the structure that is given."]}}